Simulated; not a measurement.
{"formula": "AcScO2S", "space_group": "P4mm", "property": "orbital make-up of the electronic states", "method": {"name": "r²SCAN, with Löwdin's projections of the states", "program": "our DFT code", "known_error": "In our tests on 61 crystals, our DFT code and VASP agreed within 0.05 eV on a centre and 1 point on a share nine times in ten, but another choice of orbitals often changes a share by 10 to 60% of itself, and typically moves a centre by 0.1 eV, or by 0.3 for an early metal's d and 0.7 for a metal's p."}, "notes": ["Our DFT code projects the states on free atoms' orbitals, made orthogonal by Löwdin's method, and our own script averages over energy, so counts and shares are approximate.", "A shell's centre is the mean energy of the middle 80% of its filled states, over all its element's atoms, and its marks are the means around their 10% and 90% points. Its count includes its share of the bonds, so a formally empty shell has one too.", "What a shell has below the lowest energy that is counted, as in the 2s bands of N, O and F, is left out, so its count can be short.", "Energies are from the valence-band top, and states are counted down to −12 eV. A shell may have gaps between its marks, so its centre is a mean and needn't be a level. Weight in a distant band can pull a mark far out, and the centre too.", "The shares of the highest filled and the lowest empty state are means over any states that are degenerate with them. Those within 0.3 eV can differ, since a flatter band nearby can outweigh that state.", "The rest of the states lies in shells that aren't named, such as most elements' outer s, or in no orbital, as between the atoms. Most metals' empty p shells aren't projected on, so their neighbours' counts and shares take in part of that weight.", "The d shells of Sc and Ac are wide enough to take in part of the neighbours' states, so their weight in the filled states can be too high.", "The f shell of Ac is empty in the free atom, so its count is mixed in from other states, and its weight in the filled states depends much on the projection.", "r²SCAN puts the empty f levels of Ac too low, so their share of the lowest empty states can be too high.", "The values leave out spin–orbit coupling.", "The remaining notes are on the crystal's structure and ground state.", "The gap in r²SCAN is typically 20 to 30% too narrow, by our tests.", "With spin–orbit coupling a gap in r²SCAN is usually too narrow, so it needn't be nearer the real one than the gap without."], "structure": {"cell": {"a": 4.044, "c": 5.897}, "sites": [["Sc", "1a", 0, 0, 0], ["Ac", "1b", 0.5, 0.5, 0.3553], ["O", "2c", 0.5, 0, 0.1024], ["S", "1a", 0, 0, 0.5759]], "relaxed_in": "r²SCAN", "starting_structure": "a calculated one from the Alexandria database"}, "values": {"filled_shells": {"Sc 3d": {"electrons_per_atom": 1.2, "centre_eV": -2.37, "lower_mark_eV": -3.4, "upper_mark_eV": -1.0}, "Ac 6d": {"electrons_per_atom": 1.3, "centre_eV": -2.4, "lower_mark_eV": -6.7, "upper_mark_eV": -1.0}, "Ac 5f": {"electrons_per_atom": 0.5, "centre_eV": -1.88, "lower_mark_eV": -6.2, "upper_mark_eV": -0.6}, "O 2p": {"electrons_per_atom": 4.8, "centre_eV": -2.2, "lower_mark_eV": -3.2, "upper_mark_eV": -0.9}, "S 3p": {"electrons_per_atom": 4.7, "centre_eV": -1.14, "lower_mark_eV": -2.4, "upper_mark_eV": -0.4}}, "shares_within_0.3_eV_of_the_valence_band_top_percent": {"S 3p": 67, "O 2p": 22, "Ac 5f": 3, "Sc 3d": 2, "Ac 6d": 2, "the rest": 4}, "shares_within_0.3_eV_of_the_conduction_band_bottom_percent": {"Sc 3d": 66, "Ac 6d": 18, "Ac 5f": 4, "O 2p": 3, "S 3p": 1, "the rest": 9}, "shares_of_the_highest_filled_state_percent": {"S 3p": 67, "O 2p": 26, "Ac 5f": 2, "Sc 3d": 1, "Ac 6d": 1, "the rest": 4}, "shares_of_the_lowest_empty_state_percent": {"Sc 3d": 76, "Ac 6d": 9, "Ac 5f": 4, "O 2p": 1, "the rest": 10}}, "ground_state": {"method": "r²SCAN", "program": "our DFT code", "energy_above_hull_meV_per_atom": 57, "magnetic_order": "none"}, "run_times": {"this_property": ["Our DFT code, r²SCAN single point with density of states (5 atoms, 180 k-points, 1,960-point k-mesh for the density of states): 18 s on 4 vCPUs (AMD EPYC)."]}}